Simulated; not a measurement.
{"formula": "Y2Rh4Ge3", "space_group": "Cmce", "property": "relaxed structure and formation energy", "method": {"name": "r²SCAN", "program": "dft", "known_error": "On alloys and other crystals with few anions or none in our tests, it missed measured formation enthalpies by 0.05 eV per atom and volumes by 1.5% on average. Its competing phases and elements may have used any of our builds. Put on one zero, their energies agreed within 0.13 meV per atom in nine of ten, but about one magnetic run in fifty ended in another state."}, "notes": ["The hull is built from a list of measured and predicted phases of these elements, in the same method. Most of those were relaxed by a learned potential and then loosely by DFT, which in a few left the potential's cell as it was.", "In our tests the cohesive energies of 22 transition metals missed by 0.4 eV per atom on average, and a compound carries its elements' errors in proportion.", "The states at the Fermi level are averaged over about 0.1 eV.", "A label such as Rh1 counts that element's sites, in the structure's order.", "The formation energy is relative to hcp Y (ferromagnetic in r²SCAN, unlike the real metal; the moments lower that metal by about 40 meV per Y atom), fcc Rh and diamond Ge.", "Our list of phases has no other structure of this formula, so none was compared."], "structure": {"cell": {"a": 5.596, "b": 14.84, "c": 7.338}, "sites": [["Y", "8f", 0, 0.106, 0.415], ["Rh", "8e", 0.25, 0.434, 0.25], ["Rh", "8f", 0, 0.1825, 0.0177], ["Ge", "4a", 0, 0, 0], ["Ge", "8e", 0.25, 0.2666, 0.25]], "relaxed_in": "r²SCAN", "before_relaxation": {"source": "a guess, made by putting other elements into a known structure and scaling its cell", "space_group": "Cmce", "cell": {"a": 5.779, "b": 15.567, "c": 7.104}, "sites": [["Y", "8f", 0, 0.1024, 0.4182], ["Rh", "8e", 0.25, 0.4302, 0.25], ["Rh", "8f", 0, 0.1701, 0.0255], ["Ge", "4a", 0, 0, 0], ["Ge", "8e", 0.25, 0.2647, 0.25]]}}, "values": {"formation_energy_eV_per_atom": -0.901, "energy_above_hull_meV_per_atom": 65, "cohesive_energy_eV_per_atom": 5.53, "band_gap_eV": 0.0, "states_at_fermi_level_per_eV_per_atom": 0.45, "unenhanced_sommerfeld_coefficient_mJ_per_K2_per_mol_of_atoms": 1.06, "density_g_per_cm3": 8.8, "volume_Å3_per_atom": 16.93, "magnetic_order": "none", "dimensions_of_bonding": 3, "is_polar": false, "nearest_neighbours_Å": {"Rh–Ge": 2.49, "Y–Rh": 2.89}, "neighbours": {"Y": "8 Rh at 2.89 to 3.23 Å, 7 Ge at 3.02 to 3.43 Å and 3 Y (1 at 3.38 and 2 at 3.70 Å)", "Rh1": "3 Ge (1 at 2.49 and 2 at 2.51 Å), 4 Rh (2 at 2.80 and 2 at 2.97 Å) and 4 Y (2 at 2.89 and 2 at 3.15 Å)", "Rh2": "5 Ge (4 at 2.53 and 1 at 2.71 Å), 2 Rh at 2.97 Å and 4 Y (2 at 3.06, 1 at 3.13 and 1 at 3.23 Å)", "Ge1": "6 Rh (4 at 2.51 and 2 at 2.71 Å) and 6 Y (4 at 3.27 and 2 at 3.43 Å) [icosahedron]", "Ge2": "5 Rh (1 at 2.49 and 4 at 2.53 Å), 2 Ge at 2.80 Å and 4 Y (2 at 3.02 and 2 at 3.40 Å)"}, "lowest_mixture_of_other_formulas": [{"formula": "Y4Rh7Ge6", "space_group": "Im-3m", "share_of_atoms": 0.654, "formation_energy_eV_per_atom": -1.001, "structure_is_by_analogy": true}, {"formula": "Y3Rh7Ge4", "space_group": "C2/m", "share_of_atoms": 0.299, "formation_energy_eV_per_atom": -0.919, "structure_is_from": "Alexandria"}, {"formula": "YRh6Ge4", "space_group": "P-6m2", "share_of_atoms": 0.047, "formation_energy_eV_per_atom": -0.78, "structure_is_by_analogy": true}], "energy_above_that_mixture_meV_per_atom": 65}, "notes_on_the_results": {"notes": ["DFT reaches this structure both by itself and after a learned potential has taken the relaxation's first steps. No distortion of lower symmetry was looked for, except any that an order of spins or orbitals brings, so the crystal may be unstable against one.", "No lower state came from starting with parallel spins."]}, "run_times": {"relaxation_and_ground_state": ["The learned potential PET-MAD, first guess at the structure, which DFT may not use (18 atoms): 11 s on 4 vCPUs (AMD EPYC).", "r²SCAN single point, 3 runs (18 atoms): from 25 s (120 k-points, light settings) to 42 s (36 k-points, spin-polarised) on 4 vCPUs (Intel Xeon), summing to 1.8 min.", "r²SCAN single point, 3 runs (18 atoms): from 11 s (120 k-points, spin-polarised, light settings) to 27 s (320 k-points) on 16 vCPUs (Intel Xeon), summing to 51 s.", "r²SCAN relaxation, 2 runs (18 atoms): 14 s (48 k-points, 6 steps) and 24 s (144 k-points, 5 steps) on 16 vCPUs (Intel Xeon).", "r²SCAN single point with band energies (18 atoms, 160 k-points, bands at 152 k-points): 40 s on 16 vCPUs (Intel Xeon).", "Together these used 42 vCPU-minutes."]}}